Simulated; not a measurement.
{"step": "CH2CH* → CH2* + CH*", "face": "IrAl(110)", "about": "Part of a network of reactions for the thermal atomic layer deposition of IrAl on itself. The slab was cut from the crystal at rev-vdW-DF2's lattice (a = 3.006 Å), and is 6.5 Å thick, with its lowest 50% of atoms held and Al and Ir outermost. In rev-vdW-DF2 it had the lowest surface energy, by only 1 to 3%, of 8 endings of 5 low-index faces that aren't polar, each in its smallest cell, at chemical potentials midway between those of the film's equilibria with its two neighbouring solids. In rev-vdW-DF2's tests of this slab with Cl, CO and an adatom, a finer k-mesh than the energies' moved an energy of adsorption by up to 0.04 eV (2.2%), a wider cell (where the site was the same) by 0.02 eV (1.0%), and more held layers by 0.08 eV (4.1%), where the percentages are of those energies' mean size.", "method": "Plane-wave PAW DFT in our DFT code. rev-vdW-DF2 made the structures and vibrations, from starts that learned potentials proposed, and r²SCAN+rVV10, optB88-vdW and RPBE are single points on those structures. optB88-vdW is close kin to rev-vdW-DF2, so their agreement shows little, and RPBE has no dispersion, so it binds large fragments too weakly. A star marks what is adsorbed. Each fragment is alone in its cell on a clean face, where a film that grows is crowded and rough. Energies are electronic, with no zero-point energy unless they say so. The slab is Al32Ir32, with its lowest 32 atoms held, in a cell of 1.02 nm² by 22.5 Å, with a dipole correction. Its k-mesh is 2×2 shifted for structures and 3×3 for energies, which are extrapolated from a Gaussian smearing of 0.2 eV. Each energy had a search for lower electronic states. rev-vdW-DF2's also tested for a magnet, and the other methods have spin only where it found one. Wavenumbers are with the slab held still, so by the reduced mass the stretch of a bond to one of its atoms is too low, by up to about half where that atom is much the lighter. Reactants and products are each at their lowest found, and apart, from runs that aren't among those timed here. Atoms count as bonded within 1.22 times the sum of their covalent radii plus 0.1 Å, and hollows of different stacking aren't told apart.", "search": "The learned potential PET-MAD began 18 scans and 40 guesses with the bonds half made, and refined the lowest, which it also tried at 24 other places. Another learned potential climbed from 32 copies of the lowest tops. DFT tried 1 of the lowest paths, and a lower one may exist. Moves between sites and conformers are taken to be faster than the step. One calculator jumped between all these structures, which is the likely cause of any warning on its trajectory's energy.", "known_errors": ["Against 15 barriers of small molecules on Ru, Rh, Ir and NiAl, derived from measurements (three are those of functionals that match molecular beams, one of them RPBE), the mean absolute error was 0.41 eV (46% of the mean size) in rev-vdW-DF2, 0.50 (55%) in r²SCAN+rVV10, 0.35 (39%) in optB88-vdW and 0.16 (18%) in RPBE. On average rev-vdW-DF2 put the 7 from the gas 0.56 eV (77%) too low, the 5 splittings on the surface 0.29 eV (31%) too low and the 3 recombinations 0.28 eV (22%) too high. In rev-vdW-DF2, 29 differences between them of over 0.2 eV (0.87 on average) were 58% off, and 86% had the right sign. So rev-vdW-DF2 missed our pass mark (0.2 eV and 25%, with differences under 50% off and 85% right in sign). RPBE met it. Trends between faces are barely tested. No measured case had a halogen, a precursor or a large ligand, or was on Mo or a silicide.", "A random 162 steps were searched again on PET-MAD alone, about three times as hard and from another seed. In rev-vdW-DF2 its top was over 0.1 eV lower (about 14% of a typical barrier) in 24, and that much higher in 11. Only 10 of the lower ones were converged saddles that lead to the products, and those were at most 0.5 eV lower.", "As a test of the program alone, VASP made r²SCAN+rVV10 single points on the same structures for 1099 steps of smaller fragments without spin. Its barriers differed from our DFT code's by a mean 0.004 eV (0.6% of their mean size), and by at most 0.03."], "outcome": "The top is a saddle that was converged on DFT's forces, with a negative curvature along its mode. DFT relaxations from its two sides gave the structures before and after it. Those could stop at 0.05 eV/Å, so either may be a shelf and no true minimum.", "top_above_the_reactants_eV": {"rev-vdW-DF2": 1.42, "r²SCAN+rVV10": 1.49, "optB88-vdW": 1.39, "RPBE": 1.51, "range": "0.12 eV, 8% of their mean size (0.10 eV without RPBE)"}, "reaction_energy_eV": {"rev-vdW-DF2": 0.76, "r²SCAN+rVV10": 0.73, "optB88-vdW": 0.82, "RPBE": 0.75, "range": "0.09 eV, 12% of their mean size (0.09 eV without RPBE)", "signs": "agree"}, "rates": {"about": "By transition-state theory, at kT/h over the highest in free energy of the top and the two sides, with no tunnelling, diffusion or count of equivalent paths. Where two fragments meet, a constant is per site, and is to be multiplied by both coverages. The adsorbate's atoms vibrate harmonically on a rigid slab, with imaginary modes and those under 50 cm⁻¹ raised to that, which understates the entropy of what is loosely bound.", "°C": [200, 300, 400], "forward": {"rev-vdW-DF2_zero_point_change_to_the_top_eV": -0.1, "rev-vdW-DF2_prefactor_over_the_top_at_300_°C_per_s": "7.3e+12", "log10_rate_constant_per_s": {"rev-vdW-DF2": [-1.3, 1.2, 3.0], "r²SCAN+rVV10": [-2.0, 0.6, 2.5], "optB88-vdW": [-1.0, 1.5, 3.2], "RPBE": [-2.3, 0.4, 2.3], "range": [1.3, 1.1, 0.9], "range_without_RPBE": [1.0, 0.9, 0.7]}}, "backward": {"rev-vdW-DF2_zero_point_change_to_the_top_eV": 0.01, "rev-vdW-DF2_prefactor_over_the_top_at_300_°C_per_s": "3.2e+12", "log10_rate_constant_per_s": {"rev-vdW-DF2": [5.4, 6.6, 7.5], "r²SCAN+rVV10": [4.3, 5.8, 6.8], "optB88-vdW": [6.3, 7.4, 8.1], "RPBE": [4.3, 5.8, 6.8], "range": [2.0, 1.6, 1.3], "range_without_RPBE": [2.0, 1.6, 1.3]}}}, "in_rev-vdW-DF2": {"apart": {"CH2CH*": "C to 1 Al and 2 Ir; C to 1 Ir", "CH2*": "C to 1 Al and 2 Ir; H to 1 Al", "CH*": "C to 2 Ir"}, "along_the_path": {"before": {"eV_against_the_top_on_the_structures_mesh": -0.64, "parting_C1–C3_Å": 1.52, "bonded": "C to 1 Al and 1 Ir (×2)"}, "top": {"eV_against_the_top_on_the_structures_mesh": 0.0, "parting_C1–C3_Å": 2.37, "bonded": "C to 1 Al and 2 Ir; C to 1 Al and 1 Ir"}, "after": {"eV_against_the_top_on_the_structures_mesh": -0.09, "parting_C1–C3_Å": 3.02, "bonded": "C to 1 Al and 2 Ir; C to 1 Al and 1 Ir"}}, "at_the_top": {"bonds_to_the_slab_Å": {"C1–Al(s)": [2.01], "C1–Ir(s)": [2.03, 2.19], "C3–Al(s)": [2.1], "C3–Ir(s)": [2.15]}, "own_bonds_Å": {"C1–H2": 1.09, "C3–H4": 1.1, "C3–H5": 1.1}, "bader_charge_e": -1.16, "bader_charges_e": {"C1": -0.73, "H2": 0.08, "C3": -0.57, "H4": 0.01, "H5": 0.05}, "work_function_eV": {"clean": 5.22, "with_it": 4.87}, "d_band_centre_of_the_bonded_atoms_when_clean_eV": -1.69, "largest_move_of_a_slab_atom_Å": 0.25, "wavenumbers_cm-1": "107i 211 237 432 490 586 637 749 763 829 865 1362 2950 3025 3062", "structure_Å": "C1 0.00 0.00 1.16; H2 0.10 -0.12 2.24; C3 -1.38 1.89 1.52; H4 -0.49 2.22 2.07; H5 -2.16 1.58 2.23; Al(s) -1.43 0.59 -0.13; Ir(s) -0.26 -1.75 -0.13; Ir(s) 1.43 0.53 -0.18; Ir(s) -2.11 3.03 -0.15"}}, "run_times": ["a search for a fragment's poses with the learned potential PET-MAD (69 atoms): 208 s on 16 vCPUs (Intel Xeon).", "a search for a step's saddles with the learned potential PET-MAD (69 atoms): 552 s on 16 vCPUs (AMD EPYC).", "rev-vdW-DF2 search for a saddle and its ends in our DFT code, with the learned potential PET-MAD choosing the steps (69 atoms): 734 s on 16 vCPUs (Intel Xeon).", "rev-vdW-DF2 relaxation of a slab in our DFT code (64 atoms): 18 s on 16 vCPUs (AMD EPYC).", "rev-vdW-DF2 single point on a slab in our DFT code, with a search for lower electronic states, 3 runs (64 to 69 atoms): 18 to 485 s each on 16 vCPUs (AMD EPYC, Intel Xeon).", "r²SCAN+rVV10 single point on a slab in our DFT code, with a search for lower electronic states, 2 runs (64 to 69 atoms): 67 to 334 s each on 16 vCPUs (AMD EPYC, Intel Xeon).", "optB88-vdW single point on a slab in our DFT code, with a search for lower electronic states, 2 runs (64 to 69 atoms): 24 to 47 s each on 16 vCPUs (AMD EPYC, Intel Xeon).", "RPBE single point on a slab in our DFT code, with a search for lower electronic states, 2 runs (64 to 69 atoms): 18 to 122 s each on 16 vCPUs (AMD EPYC, Intel Xeon).", "searches for saddles and their ends with a learned potential, and not DFT (69 atoms): 6 s on one shared H100.", "rev-vdW-DF2 force constants of an adsorbate by finite differences in our DFT code (69 atoms): 287 s on 16 vCPUs (AMD EPYC)."]}